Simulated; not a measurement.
{"formula": "Sr4CaYCu4Ga2O14", "space_group": "C2", "property": "band gap", "method": {"name": "HSE06, without phonons or spin–orbit coupling", "program": "dft", "known_error": "In our tests HSE06 left no gap in two magnets that are measured to have one of about 1 eV or more."}, "notes": ["The calculation keeps the crystal's symmetry, so it could miss a gap that needs orbitals or charges to order, or atoms to pair.", "The remaining notes are on the crystal's structure and ground state.", "Without a U, r²SCAN can turn an insulating oxide or halide with moments into a metal.", "r²SCAN can give a metal moments that are too large, or that the real one lacks, and can choose the wrong order."], "structure": {"cell": {"a": 23.675, "b": 5.33, "c": 5.417, "beta": 103.24}, "sites": [["Sr", "4c", 0.1496, 0, 0.1378], ["Sr", "4c", 0.1514, 0.4999, 0.6653], ["Ca", "2a", 0, 0.0015, 0], ["Y", "2b", 0, 0.5015, 0.5], ["Cu", "4c", 0.0729, 0.0019, 0.5731], ["Cu", "4c", 0.0728, 0.502, 0.0739], ["Ga", "4c", 0.2499, 0.4565, 0.3202], ["O", "4c", 0.0635, 0.2546, 0.8113], ["O", "4c", 0.0635, 0.7465, 0.8082], ["O", "4c", 0.0661, 0.2569, 0.322], ["O", "4c", 0.0661, 0.7481, 0.3209], ["O", "4c", 0.1762, 0.0194, 0.7164], ["O", "4c", 0.1758, 0.5221, 0.1399], ["O", "4c", 0.2492, 0.1037, 0.3621]], "relaxed_in": "r²SCAN", "starting_structure": "a calculated one from the Materials Project"}, "values": {"band_gap_eV": 0.0, "sizes_of_the_largest_moments_within_atomic_spheres_μB": {"Cu": 0.62}}, "ground_state": {"method": "r²SCAN", "program": "dft", "energy_above_hull_meV_per_atom": 5, "band_gap_eV": 0.0, "magnetic_order": "antiferromagnetic"}, "run_times": {"this_property": ["HSE06 single point with band energies, 2 runs (26 atoms, 60 k-points, spin-polarised): 37 min (bands at 10 k-points) and 68 min (bands at 9 k-points) on 32 vCPUs (AMD EPYC).", "PBEsol+U single point, 2 runs (26 atoms, 9 k-points, spin-polarised): 24 s each on 4 vCPUs (AMD EPYC).", "PBEsol+U search for the lowest filling of the orbitals (26 atoms, 9 k-points, spin-polarised, light settings): 68 s on 4 vCPUs (AMD EPYC).", "Together these used 56 vCPU-hours."]}}